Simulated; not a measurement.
{"formula": "Sr2ZnTaO6", "space_group": "C2/m", "property": "magnetic moments under pressure", "method": {"name": "r²SCAN, from cells of slightly less and more volume with the shape and atoms relaxed, at 0 K", "program": "dft", "known_error": "In our tests of r²SCAN on three strongly magnetic metals, the net moment's fall with pressure was within 12% of the measured one in two of them, but three times too small in YFe₂, and in 29 crystals whose d ln m/d ln V was 1 or more, another meta-GGA found no magnetic order in half, and typically differed by a factor of two in the rest."}, "notes": ["The values leave out spin–orbit coupling.", "The remaining notes are on the crystal's structure and ground state.", "r²SCAN can give a metal moments that are too large, or that the real one lacks, and can choose the wrong order."], "caution": "Some of these results are doubtful; see the notes after them.", "structure": {"cell": {"a": 9.741, "b": 5.614, "c": 5.667, "beta": 125.6}, "sites": [["Sr", "4i", 0.2507, 0, 0.7537], ["Zn", "2a", 0, 0, 0], ["Ta", "2d", 0, 0.5, 0.5], ["O", "4i", 0.2539, 0, 0.3079], ["O", "8j", 0.0283, 0.2536, 0.7733]], "relaxed_in": "r²SCAN", "starting_structure": "a calculated one from the Open Quantum Materials Database"}, "values": {"log_moment_slope_with_log_volume": 0.4, "hydrostatic_bulk_modulus_GPa": 137}, "ground_state": {"method": "r²SCAN", "program": "dft", "energy_above_hull_meV_per_atom": 69, "magnetic_order": "ferromagnetic"}, "notes_on_the_results": {"notes": ["With 2% less and more volume (steps of 0.02 in ln V), and the shape and atoms relaxed, in the same magnetic order, the pressure changes by +2.91 and −2.58 GPa, which is a bulk modulus of 137 GPa. Each 1% of volume changes a by 0.35%, b by 0.33% and c by 0.30%, and the angles too.", "The integral of the spin density's size, which is 0.12 μB per atom, changes by −0.76% when squeezed and by +0.83% when stretched, so d ln m/d ln V is 0.40. The net moment changes by −0.001 and +0.001 μB per formula unit.", "Its elastic constants didn't settle whether the structure is mechanically stable, and these results are for it with its symmetry kept.", "The remaining notes are on the crystal's structure and ground state.", "The crystal's carriers and moments are those of holes in its anions' p bands. A functional without exact exchange spreads such holes too far, and so can a hybrid on the same symmetric structure. A real crystal would probably trap them, on single anions or in bonds between two, and not be a magnetic metal."]}, "run_times": {"this_property": ["r²SCAN relaxation in a fixed cell, 7 runs (10 atoms, 700 k-points, spin-polarised): from 25 s to 96 s (both of those: 3 steps) on 16 vCPUs (Intel Xeon), summing to 5.6 min."]}}